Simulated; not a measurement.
{"formula": "ZnMnTeSe", "space_group": "R3m", "property": "lattice thermal conductivity", "of": {"temperature_K": 600}, "method": {"name": "the phonons' Boltzmann equation with three-phonon, four-phonon and isotope scattering but none by spins, and wave-like tunnelling between branches, on forces from r²SCAN+rVV10", "program": "The DFT code, phono3py 4.13 and FourPhonon 1.3, with our own scripts for the force constants", "known_error": "In our tests near 300 K, some in PBEsol, crystals that were too anharmonic for this method or had imaginary modes came out at 0.3 to 4 times the measured value."}, "notes": ["Te and Se are ordered here on sites with like surroundings, over which a real sample may mix them at random. The conductivity is the ordered model's. Scattering by disorder is left out, so the disordered alloy's may be several times lower, above all where it mixes unlike masses.", "Wavevectors q are in the reciprocal axes of the conventional cell.", "The values leave out spin–orbit coupling.", "The remaining notes are on the crystal's structure and ground state.", "Without a U, the gap in r²SCAN+rVV10 of a compound with moments on an open d shell can be several times too narrow.", "With spin–orbit coupling a gap in r²SCAN+rVV10 is usually too narrow, so it needn't be nearer the real one than the gap without.", "r²SCAN+rVV10 can choose the wrong magnetic order, or give one to a crystal that really has none."], "caution": "Some of these results are doubtful; see the notes after them.", "values": {"conductivity_W_per_m_K": null}, "structure": {"cell": {"a": 4.222, "c": 20.557}, "sites": [["Zn", "3a", 0, 0, 0], ["Mn", "3a", 0, 0, 0.4881], ["Te", "3a", 0, 0, 0.6211], ["Se", "3a", 0, 0, 0.1193]], "relaxed_in": "r²SCAN+rVV10", "starting_structure": "a calculated one from the Alexandria database"}, "ground_state": {"method": "r²SCAN+rVV10", "program": "dft", "energy_above_hull_meV_per_atom": 37, "magnetic_order": "antiferromagnetic"}, "notes_on_the_results": {"notes": ["The conductivity isn't settled, since in displacements as large as thermal motion's at 600 K the cubic forces are 32.2% of the harmonic ones, and we trust force constants of the lattice at rest only up to 30%. Its phonons' widths are on average 3.3% of their frequencies. The fitted force constants give no imaginary phonon.", "The solution itself came to 4.48 W/(m K), as a mean over directions. That and the figures below may be far off, and count as no values. In our tests, crystals that were too anharmonic mostly came out at 0.4 to 0.9 times their measured conductivities, but CuI at 4 times. The force constants were fitted to the forces in 108 randomly displaced supercells, with Born charges found by perturbation theory with PBEsol+U, on the crystal as relaxed in that, with a U of 3.9 eV on Mn.", "By direction, the solution came to 4.81 W/(m K) in the plane of a and b, and 3.81 along c.", "The forces are those of the antiferromagnetic state that was calculated, at 0 K. Its spins then have less symmetry than the crystal, so the fit averages the force constants over their domains, and misses the harmonic forces by 1.8%. Heat that the spins carry is left out, and so is their scattering of phonons. That scattering would lower the lattice's part, above all where the spins are disordered. In our test at 300 K, MnF₂, MnO and MnTe, and NiO and Fe₂O₃ with a U, came out at 0.7 to 1.4 times their measured conductivities, but Cr₂O₃ at 3.4 times.", "The heat capacity is 1.55 MJ/(m³ K). In displacements as large as classical thermal motion's, the cubic forces are 32% of the harmonic ones. The strongest bonds set that figure, which says little of a loosely held atom. Over all the modes, most of which carry little heat, the phonons' widths are on average 3.3% of their frequencies, and would be 1.4% without four-phonon scattering. Four-phonon collisions make 32% of the scattering of those that carry the heat.", "Half of the heat is carried by phonons below 34 cm⁻¹, and nine tenths below 79, in a spectrum that reaches 235 and whose widest gap runs from 158 to 176. Half is carried by free paths of over 59 nm, in modes that hold 1.1% of the heat capacity. Half is carried by phonons that are faster than 2.0 km/s, and half by those that live longer than 33 ps. These medians follow whichever modes still carry the heat, so more scattering can raise them.", "By frequency, in steps of 20 cm⁻¹ from zero, the shares of the heat are 23, 38, 19, 10, 4 and 3%, with 3% above 120. By branch, counted from the lowest at each wavevector, the first 6 carry 26, 33, 21, 7, 11 and 2%, and the other 6 together 1%.", "These are the 8 modes with the largest shares of the heat on this mesh of 3,249 wavevectors, each with its number of equivalent wavevectors, its frequency, speed and lifetime, and their joint share: branch 3 at q = (1/19, 0, 0), ×6, 19 cm⁻¹, 4.1 km/s, 80 ps, 3.7%; branch 2 at q = (1/19, 0, 0), ×6, 10 cm⁻¹, 2.0 km/s, 320 ps, 3.5%; branch 3 at q = (0, 1/19, 1/3), ×6, 28 cm⁻¹, 3.8 km/s, 59 ps, 2.2%; branch 3 at q = (1/19, 0, 1/3), ×6, 27 cm⁻¹, 3.6 km/s, 60 ps, 2.1%; branch 3 at q = (1/19, 1/19, 1/3), ×12, 38 cm⁻¹, 3.7 km/s, 36 ps, 2.0%; branch 2 at q = (1/19, 0, 1/3), ×6, 15 cm⁻¹, 2.0 km/s, 180 ps, 2.0%; branch 1 at q = (1/19, 0, 0), ×6, 9 cm⁻¹, 1.9 km/s, 190 ps, 2.0%; branch 3 at q = (1/19, 1/19, 0), ×6, 32 cm⁻¹, 3.8 km/s, 60 ps, 1.9%. The modes nearest Γ also stand for the longer waves that the mesh misses, so their shares, and those of the lowest frequencies, depend on the mesh. The four-phonon rates are sampled at random, so the lifetime and share of a mode that is scattered mostly that way can be far off.", "It would be 55% higher without four-phonon scattering, 1% higher with one isotope of each element, and the same by relaxation times, which treat every collision as resisting the flow. Tunnelling between modes gives 2% of it, or 0.10 W/(m K), which is left out of the shares of the heat above. Our own correction for the longest sound waves, which phono3py's mesh samples poorly, gives 10% of the conductivity. In grains of 100 nm, whose walls scatter every phonon, it is 2.69 W/(m K), or 60% as much. That includes 0.10 W/(m K) of tunnelling, which was calculated again with the walls' scattering added to the modes' widths. Of the heat in those grains, tunnelling aside, half is carried below 45 cm⁻¹ and nine tenths below 99, and the lowest three branches carry 68%. With tunnelling, the conductivity within such a grain is 2.97 W/(m K) along a, 2.97 along b and 2.13 along c.", "By the fitted force constants, the lowest optical mode at Γ is 45 cm⁻¹, moving the atoms mostly perpendicular to c, with 33% of its kinetic energy on Se, 26% on Mn, 26% on Te and 15% on Zn; and the lowest mode of the waves that double the cell, at q = (0, 0, 3/2), is 30 cm⁻¹, moving the atoms mostly perpendicular to c, with 54% of its kinetic energy on Te and 31% on Zn. Under 40 cm⁻¹ the fit can be off by tens of cm⁻¹, and can hide a weak instability. A mode can be low because its atoms are heavy, so these shares needn't show which atom is held most loosely.", "A separate calculation of its harmonic spectrum, by frozen waves, found no imaginary mode at its own wavevectors.", "The remaining notes are on the crystal's structure and ground state.", "A non-collinear magnetic order, of which none was calculated, is likely to be lower.", "In its magnetic order, a distortion strains the crystal by up to 0.3%, which is averaged out in the structure that is given."]}, "run_times": {"this_property": ["Drawing of randomly displaced supercells: 1 s on 4 vCPUs (AMD EPYC).", "r²SCAN+rVV10 single point, 112 runs (spin-polarised): from 8 s (24 atoms, 2×2×2 k-mesh) to 44 s (24 atoms, 36 k-points) on 16 vCPUs (AMD EPYC), summing to 39 min.", "PBEsol+U single point, 2 runs (8 atoms, spin-polarised): 13 s (48 k-points) and 30 s (200 k-points) on 4 vCPUs (AMD EPYC).", "PBEsol+U relaxation (8 atoms, 48 k-points, spin-polarised, 5 steps): 20 s on 4 vCPUs (AMD EPYC).", "PBEsol+U single point with band energies (8 atoms, 200 k-points, bands at 108 k-points, spin-polarised): 19 s on 16 vCPUs (AMD EPYC).", "PBEsol+U single point with band energies (8 atoms, 200 k-points, bands at 11 k-points, spin-polarised): 28 s on 4 vCPUs (AMD EPYC).", "PBEsol+U DFPT permittivity and Born charges with their ground state (8 atoms, 80 k-points, 360-point k-mesh for the density and further k-points of its own for the field's response, spin-polarised): 92 s on 16 vCPUs (AMD EPYC).", "phono3py and FourPhonon, phonon Boltzmann transport with three-phonon scattering and randomly sampled four-phonon processes, after a fit of force constants to given forces (4 atoms, 3,249 three-phonon q-points): 2.2 min on 16 vCPUs (AMD EPYC).", "Together these used 12 vCPU-hours."]}}